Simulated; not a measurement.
{"formula": "La2HfO5", "space_group": "C2/c", "property": "spin–orbit splittings at the band edges", "method": {"name": "r²SCAN with spin–orbit coupling", "program": "dft", "known_error": "In our tests on 11 semiconductors with no atom heavier than tellurium, r²SCAN's split-off energies were typically 5% under the measured ones (in Carrier and Wei, arXiv:cond-mat/0403409), while its gaps are usually too narrow, and its spin splittings have had only one test against measurement (Sakano et al., arXiv:1205.3005)."}, "notes": ["The bands, and so the gap, were made self-consistent with spin–orbit coupling, with no atom moved.", "The crystal has an inversion, which with time reversal keeps every level twofold, so no band's spins are split.", "Coordinates of k are in the reciprocal axes of the conventional cell.", "The remaining notes are on the crystal's structure and ground state.", "The gap in r²SCAN is typically 20 to 30% too narrow, by our tests."], "caution": "The crystal's structure or ground state is in some doubt; see the notes after the results.", "values": {"r²SCAN_gap_without_the_coupling_eV": 3.8, "r²SCAN_gap_with_the_coupling_eV": 3.8, "valence_top_at": "near k = (0.25, 0, 0.29)", "conduction_bottom_at": "Γ", "valence_spin_splitting_meV": 0, "valence_spin_splitting_coefficient_α_eV_Å": 0, "conduction_spin_splitting_meV": 0, "conduction_spin_splitting_coefficient_α_eV_Å": 0}, "structure": {"cell": {"a": 11.718, "b": 5.624, "c": 7.889, "beta": 110.5}, "sites": [["La", "8f", 0.1712, 0.4739, 0.3325], ["Hf", "4a", 0, 0, 0], ["O", "4e", 0, 0.1319, 0.25], ["O", "8f", 0.1367, 0.2475, 1.0347], ["O", "8f", 0.1473, 0.2409, 0.6031]], "relaxed_in": "r²SCAN", "starting_structure": "a calculated one from the Materials Project"}, "ground_state": {"method": "r²SCAN", "program": "dft", "energy_above_hull_meV_per_atom": 49, "magnetic_order": "none"}, "notes_on_the_results": {"notes": ["Without the coupling, neither edge is a threefold level that lies clear of the other bands, so no split-off energy is given.", "The remaining notes are on the crystal's structure and ground state.", "The crystal's relaxation moved far from the starting structure.", "Another structure of this formula, one from the Materials Project in space group Pnma, lies 22 meV per atom below the crystal."]}, "run_times": {"this_property": ["r²SCAN+SOC single point with band energies (16 atoms, 45 k-points, with a search for the band edges over many further k-points): 21 s on 16 vCPUs (AMD EPYC)."]}}